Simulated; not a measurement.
{"formula": "C4H3BrClN3", "space_group": "P2_1/c", "property": "spin–orbit splittings at the band edges", "method": {"name": "r²SCAN with spin–orbit coupling", "program": "dft", "known_error": "In our tests on 11 semiconductors with no atom heavier than tellurium, r²SCAN's split-off energies were typically 5% under the measured ones (in Carrier and Wei, arXiv:cond-mat/0403409), while its gaps are usually too narrow, and its spin splittings have had only one test against measurement (Sakano et al., arXiv:1205.3005)."}, "notes": ["The bands, and so the gap, were made self-consistent with spin–orbit coupling, with no atom moved.", "The crystal has an inversion, which with time reversal keeps every level twofold, so no band's spins are split.", "Coordinates of k are in the reciprocal axes of the conventional cell.", "The remaining notes are on the crystal's structure and ground state.", "In a crystal of molecules, the gap in r²SCAN+rVV10 was typically 35 to 45% narrower than by G₀W₀ in our tests."], "values": {"r²SCAN_gap_without_the_coupling_eV": 3.33, "r²SCAN_gap_with_the_coupling_eV": 3.33, "valence_top_at": "Γ", "conduction_bottom_at": "near k = (0.5, 0.25, 0)", "valence_spin_splitting_meV": 0, "valence_spin_splitting_coefficient_α_eV_Å": 0, "conduction_spin_splitting_meV": 0, "conduction_spin_splitting_coefficient_α_eV_Å": 0}, "structure": {"cell": {"a": 6.004, "b": 7.768, "c": 13.279, "beta": 90.47}, "sites": [["C", "4e", 0.0143, 0.2409, 0.1795], ["C", "4e", 0.0143, 0.7437, 0.9225], ["C", "4e", 0.2075, 0.6588, 0.9596], ["C", "4e", 0.3082, 0.6221, 0.7962], ["H", "4e", 0.1619, 0.1802, 0.2106], ["H", "4e", 0.1672, 0.6964, 0.1119], ["H", "4e", 0.392, 0.5666, 0.0754], ["N", "4e", 0.136, 0.6992, 0.7539], ["N", "4e", 0.2526, 0.6352, 0.0565], ["N", "4e", 0.3536, 0.5953, 0.8918], ["Br", "4e", 0.2037, 0.1778, 0.9875], ["Cl", "4e", 0.4904, 0.0433, 0.7863]], "relaxed_in": "r²SCAN+rVV10", "starting_structure": "a measured one from the Crystallography Open Database"}, "ground_state": {"method": "r²SCAN+rVV10", "program": "dft", "energy_above_hull_meV_per_atom": 211, "magnetic_order": "none"}, "notes_on_the_results": {"notes": ["Without the coupling, neither edge is a threefold level that lies clear of the other bands, so no split-off energy is given.", "The remaining notes are on the crystal's structure and ground state.", "Its volume ends 6% smaller than in the measured structure from which it began. The calculation leaves out thermal and zero-point expansion."]}, "run_times": {"this_property": ["r²SCAN single point, 2 runs (48 atoms): 6 s (18 k-points) and 15 s (72 k-points) on 16 vCPUs.", "r²SCAN single point with band energies, 3 runs (48 atoms, 18 k-points): from 14 s (bands at 15 k-points) to 28 s (bands at 30 k-points) on 16 vCPUs, summing to 61 s.", "r²SCAN+SOC single point with band energies (48 atoms, 18 k-points, with a search for the band edges over many further k-points): 32 s on 16 vCPUs (AMD EPYC).", "Together these used 30 vCPU-minutes."]}}